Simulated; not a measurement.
{"formula": "C6H10F6N2Si", "space_group": "P2/c", "property": "orbital make-up of the electronic states", "method": {"name": "r²SCAN+rVV10, with Löwdin's projections of the states", "program": "our DFT code", "known_error": "In our tests on 61 crystals, our DFT code and VASP agreed within 0.05 eV on a centre and 1 point on a share nine times in ten, but another choice of orbitals often changes a share by 10 to 60% of itself, and typically moves a centre by 0.1 eV, or by 0.3 for an early metal's d and 0.7 for a metal's p."}, "notes": ["Our DFT code projects the states on free atoms' orbitals, made orthogonal by Löwdin's method, and our own script averages over energy, so counts and shares are approximate.", "A shell's centre is the mean energy of the middle 80% of its filled states, over all its element's atoms, and its marks are the means around their 10% and 90% points. Its count includes its share of the bonds, so a formally empty shell has one too.", "What a shell has below the lowest energy that is counted, as in the 2s bands of N, O and F, is left out, so its count can be short.", "Energies are from the valence-band top, and states are counted down to −12 eV. A shell may have gaps between its marks, so its centre is a mean and needn't be a level. Weight in a distant band can pull a mark far out, and the centre too.", "The shares of the highest filled and the lowest empty state are means over any states that are degenerate with them. Those within 0.3 eV can differ, since a flatter band nearby can outweigh that state.", "The rest of the states lies in shells that aren't named, such as most elements' outer s, or in no orbital, as between the atoms.", "The remaining notes are on the crystal's structure and ground state.", "In a crystal of molecules, the gap in r²SCAN+rVV10 was typically 35 to 45% narrower than by G₀W₀ in our tests."], "values": {"filled_shells": {"N 2p": {"electrons_per_atom": 3.9, "centre_eV": -7.21, "lower_mark_eV": -8.9, "upper_mark_eV": -3.8}, "H 1s": {"electrons_per_atom": 0.5, "centre_eV": -6.15, "lower_mark_eV": -8.9, "upper_mark_eV": -2.6}, "Si 3p": {"electrons_per_atom": 0.6, "centre_eV": -5.47, "lower_mark_eV": -5.9, "upper_mark_eV": -4.7}, "C 2p": {"electrons_per_atom": 2.8, "centre_eV": -3.99, "lower_mark_eV": -8.9, "upper_mark_eV": -0.3}, "F 2p": {"electrons_per_atom": 5.7, "centre_eV": -3.39, "lower_mark_eV": -6.0, "upper_mark_eV": -1.9}}, "shares_within_0.3_eV_of_the_valence_band_top_percent": {"C 2p": 95, "H 1s": 2, "N 2p": 2, "F 2p": 1}, "shares_within_0.3_eV_of_the_conduction_band_bottom_percent": {"C 2p": 92, "H 1s": 2, "the rest": 5}, "shares_of_the_highest_filled_state_percent": {"C 2p": 96, "H 1s": 2, "N 2p": 1, "F 2p": 1}, "shares_of_the_lowest_empty_state_percent": {"C 2p": 92, "H 1s": 2, "the rest": 5}}, "structure": {"cell": {"a": 5.456, "b": 11.012, "c": 9.225, "beta": 125.67}, "sites": [["N", "4g", 0.2011, 0.1621, 0.4454], ["H", "4g", 0.0424, 0.1303, 0.4643], ["H", "4g", 0.1666, 0.4219, 0.9143], ["H", "4g", 0.2482, 0.0943, 0.3873], ["H", "4g", 0.3373, 0.3817, 0.5793], ["H", "4g", 0.3968, 0.1796, 0.5695], ["Si", "2e", 0, 0.8639, 0.25], ["C", "4g", 0.0941, 0.4928, 0.3426], ["C", "4g", 0.0966, 0.2745, 0.3427], ["C", "4g", 0.1897, 0.3836, 0.435], ["F", "4g", 0.2044, 0.1344, 0.9759], ["F", "4g", 0.2296, 0.0261, 0.7602], ["F", "4g", 0.2322, 0.2423, 0.7598]], "relaxed_in": "r²SCAN+rVV10", "starting_structure": "a measured one from the Crystallography Open Database"}, "ground_state": {"method": "r²SCAN+rVV10", "program": "our DFT code", "energy_above_hull_meV_per_atom": 125, "magnetic_order": "none"}, "run_times": {"this_property": ["Our DFT code, r²SCAN+rVV10 single point with density of states (50 atoms, 60 k-points, 400-point k-mesh for the density of states): 65 s on 16 vCPUs (AMD EPYC)."]}}